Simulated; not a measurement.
{"formula": "Pa2U2Se7", "space_group": "Imm2", "property": "magnetic ground state among collinear orders", "method": {"name": "r²SCAN", "program": "dft", "known_error": "On compounds of Ce, Yb and the actinides in our tests, it told rightly whether a magnet has a net moment or is an antiferromagnet in 29 of 41, and gave moments to 30 of 43 that have no magnetic order. Its competing phases and elements may have used any of our builds. Put on one zero, their energies agreed within 0.13 meV per atom in nine of ten, but about one magnetic run in fifty ended in another state."}, "notes": ["The moments are spins alone, and a site's is that within a sphere whose radius is about 0.4 of its atom's shortest bond.", "A label such as U1 counts that element's sites, in the structure's order.", "The values with spin–orbit coupling rest on a further run, with no atom moved and the spins started along c. All the others leave it out. A small change in an actinide's spin doesn't show that the coupling matters little.", "Few compounds of Pa have been made, so a missing competing phase is likelier than usual.", "A partly filled 5f shell has several states in r²SCAN, and a calculation can end in one that is up to 0.1 eV per atom above the lowest, with another gap and another ranking of the magnetic orders.", "The moments on protactinium and uranium are the spins alone, without the orbital moment, which opposes the spin and is usually as large or larger. The real moments on protactinium and uranium, and their order, may be quite different, or they may vanish.", "The fillings of the 5f orbitals in these states weren't compared, so some of the difference between them may not be a coupling of the spins.", "r²SCAN puts the filled 5f levels of protactinium and uranium too high and the empty ones too low, which can close a gap.", "r²SCAN can give a metal moments that are too large, or that the real one lacks, and can choose the wrong order."], "caution": "Some of these results are doubtful; see the notes after them.", "values": {"magnetic_order": "antiferromagnetic", "kind_of_order_is_decided_in_this_method": true, "net_moment_μB_per_formula_unit": 0.0, "site_moments_μB": {"Pa": [0.97, -0.97, 0.92, -0.92], "U1": [2.55, -2.55], "U2": [2.5, -2.5], "Se1": [0.07, -0.07], "Se3": [0.05, -0.05, 0.02, -0.02], "Se4": [0.05, -0.05]}, "with_spin_orbit": {"sizes_of_spin_moments_μB": {"Pa": {"from": 0.75, "to": 0.87}, "U": 2.36}, "net_spin_moment_μB_per_formula_unit": 1.83}, "without_it_on_the_same_k_points": {"sizes_of_spin_moments_μB": {"Pa": 0.95, "U": 2.53}, "net_spin_moment_μB_per_formula_unit": 0.0}, "list_of_orders": [{"order": "the ground state's order (spins opposed in none of the Pa–U1 pairs at 4.22 Å, half of the Pa–U2 pairs at 4.25 Å, none of the U1–U2 pairs at 5.36 Å, none of the Pa–U1 pairs at 5.87 Å and half of the Pa–U2 pairs at 5.89 Å)", "energy_meV_per_magnetic_atom": -22}, {"order": "spins opposed in half of the Pa–U1 pairs at 4.22 Å, none of the Pa–U2 pairs at 4.25 Å, none of the U1–U2 pairs at 5.36 Å, half of the Pa–U1 pairs at 5.87 Å and none of the Pa–U2 pairs at 5.89 Å", "energy_meV_per_magnetic_atom": -16.4}, {"order": "spins opposed in half of the Pa–U1 pairs at 4.22 Å, half of the Pa–U2 pairs at 4.25 Å, all of the U1–U2 pairs at 5.36 Å, half of the Pa–U1 pairs at 5.87 Å and half of the Pa–U2 pairs at 5.89 Å", "energy_meV_per_magnetic_atom": -9.0}, {"order": "parallel spins", "energy_meV_per_magnetic_atom": 0}]}, "structure": {"cell": {"a": 4.051, "b": 15.06, "c": 9.113}, "sites": [["Pa", "4d", 0, 0.243, 0], ["U", "2a", 0, 0, 0.2354], ["U", "2b", 0, 0.5, 0.191], ["Se", "2a", 0, 0, 0.9207], ["Se", "4d", 0, 0.1115, 0.514], ["Se", "4d", 0, 0.3166, 0.2998], ["Se", "4d", 0, 0.3575, 0.6859]], "relaxed_in": "r²SCAN", "starting_structure": "a calculated one from the Open Quantum Materials Database"}, "ground_state": {"method": "r²SCAN", "program": "dft", "energy_above_hull_meV_per_atom": 14}, "notes_on_the_results": {"notes": ["By their coarse meshes of k-points, the list's energies can be several meV off.", "Spins are parallel out to 4.05 Å, and opposed in half of the Pa–U2 pairs at 4.24 Å and in all of the U1–U2 pairs at 4.62 Å. The spins form (011) layers 3.8 to 4.0 Å apart, two up and two down. The pairs that Se bridges at over 140° are Pa–Se–U at 5.87 Å (150 to 153°), 1/4 opposed; and Pa–Se–Pa at 7.32 Å (158°), all parallel.", "This is the lowest state found from 17 collinear starts. The list's distances and energies, per Pa or U atom, are from rougher runs with fewer k-points, on the structure relaxed from parallel spins. With the two compared states relaxed and with the full k-points, this state lies 22 meV per Pa or U atom below parallel spins. The list leaves out further states, from −7.8 up.", "Spin–orbit coupling takes the ground state's density of states at the Fermi level from 0.23 to 0.30 per eV per atom."]}}